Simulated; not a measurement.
{"formula": "Y4GeP3", "space_group": "Pm-3m", "property": "optical response and colour of a metal", "method": {"name": "r²SCAN", "program": "dft", "known_error": "In our tests on 21 metals, its reflectance near 633 nm missed the measured one by 4 percentage points in the median, but by 19 to 28 in copper, TiN and AuAl₂, and in an earlier test by 38 in VN."}, "notes": ["The spectrum is that of independent particles, without local fields or spin–orbit coupling. The free electrons' damping isn't calculated, but taken as 0.1 eV. The transitions between bands are smeared by 0.1 eV, and their lifetimes, which would smooth peaks and dips, are left out.", "A reflectance is a flat surface's at normal incidence, and the colour is that of its mirror reflection in daylight. They and ε are means over polarisations. The film is free-standing and has that mean ε, and the sunlight is AM1.5G. The sphere is far smaller than the wavelength, and a value for a range is a mean over photon energy. The dip is the lowest clear local minimum from 390 to 750 nm, and its place is only rough.", "The lowest plasmon is taken as the first energy at which ε₁ rises through zero with an ε₂ under 2, or under 5 if that zero is sharp. The strongest peak of energy loss can lie far higher. Over 8 eV ε₁ often grazes zero, so the plasmon can be many eV wide, and another zero could have counted. Its energy hasn't been tested against measurement."], "structure": {"cell": {"a": 5.728}, "sites": [["Y", "1a", 0, 0, 0], ["Y", "3c", 0, 0.5, 0.5], ["Ge", "1b", 0.5, 0.5, 0.5], ["P", "3d", 0.5, 0, 0]], "relaxed_in": "r²SCAN", "starting_structure": "a calculated one from the Alexandria database"}, "values": {"unscreened_plasma_energy_of_free_electrons_eV": 3.34, "lowest_plasmon_eV": 16.09, "interband_onset_eV": null, "reflectance_percent": {"450 nm": 29, "550 nm": 30, "633 nm": 32, "650 nm": 32}, "permittivity_at_633_nm": {"ε1": 4.0, "ε2": 7.9}, "dip_in_reflectance": {"wavelength_nm": 460, "reflectance_percent": 29}, "interband_ε2": {"0.5 eV": 30, "0.75 eV": 20, "1 eV": 9.2, "1.25 eV": 8.6, "1.5 eV": 8.7, "2 eV": 7.7, "3 eV": 7.1, "5 eV": 8.5}, "colour_CIELAB": {"L*": 62, "a*": 1, "b*": 2, "C*": 2}, "sunlight_absorbed_by_an_opaque_piece_percent": 61, "daylight_through_a_10_nm_film_percent": 49, "absorption_of_a_small_sphere_in_water_um2_per_um3": {"400 to 700 nm": 16, "700 to 1350 nm": 12}, "mean_interband_ε2_from_800_to_2500_nm": 14}, "ground_state": {"method": "r²SCAN", "program": "dft", "energy_above_hull_meV_per_atom": 77, "magnetic_order": "none"}, "notes_on_the_results": {"notes": ["The mean ε₁ first rises through zero at 1.17 eV, but with an ε₂ of 8.8 that is too damped to count as a plasmon. The lowest zero that is sharp, or has little loss, is the plasmon at 16.09 eV.", "Up to 8 eV, the mean ε₂ of the transitions between bands has local peaks of 29 at 0.5 eV and 8.8 at 4.2 eV. It is already over 1 at 0.3 eV, the lowest energy that is looked at, so no onset is given. A clear window, in which it stays under 1 just above the plasmon, is looked for only where the plasmon lies under 5 eV.", "The absorption of a small sphere of it in water has no strong, clear peak between 0.5 and 5 eV, but rises to 44 μm² per μm³ by 5 eV. The sphere's plasmon needs ε₁ near −3.5 and a small ε₂."]}, "run_times": {"this_property": ["r²SCAN single point with independent-particle optics (8 atoms, 500 k-points, 110 bands, k·p interpolation between the k-points): 45 s on 4 vCPUs (Intel Xeon)."]}}